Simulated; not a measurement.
{"formula": "Tl3PaBr7", "space_group": "Cm", "property": "effective masses", "method": {"name": "r²SCAN+rVV10 without spin–orbit coupling or phonons, as the bare bands' conductivity masses, averaged over each edge's carriers at 300 K", "program": "The DFT code and BoltzTraP2 26.3.1"}, "notes": ["A carrier's mass is the harmonic mean over directions.", "The distance to the next band is the least at one k-point, among the states within 0.1 eV of the edge.", "A density-of-states mass is that of one band with both spins which would hold as many carriers.", "The moments are held in their order, which a real crystal may have lost at 300 K. Another order, even of nearly the same energy, can halve or double a heavy mass.", "Values are capped at 50 mₑ. A heavier mass is only rough, and the interpolation's noise can make it far too light.", "In reality an actinide's 5f bands are much changed by spin–orbit coupling and by correlation, which are left out, so the figures for any edge that is made of them are only a rough guide.", "Coordinates of k are in the reciprocal axes of the conventional cell.", "The remaining notes are on the crystal's structure and ground state.", "Few compounds of Pa have been made, so a missing competing phase is likelier than usual.", "A partly filled 5f shell has several states in r²SCAN, and a calculation can end in one that is up to 0.1 eV per atom above the lowest, with another gap and another ranking of the magnetic orders.", "r²SCAN puts the filled 5f levels of protactinium too high and the empty ones too low, so the real gap may be much wider than r²SCAN's, as it was by 1.5 to 2 eV in our tests of three dioxides.", "The ground state's two gaps alone don't show whether spin–orbit coupling has inverted the bands.", "With spin–orbit coupling a gap in r²SCAN+rVV10 is usually too narrow, unless the bands are inverted, so it needn't be nearer the real one than the gap without.", "r²SCAN+rVV10 can choose the wrong magnetic order, or give one to a crystal that really has none."], "caution": "Some of these results are doubtful; see the notes after them.", "values": {"electron_mass_mₑ": 31, "electron_masses_by_direction_mₑ": {"at 13° from the normal to the bc plane": 23, "at 13° from c": 33, "along b": 46}, "electron_density_of_states_mass_mₑ": 14, "effective_density_of_conduction_states_at_300_K_per_cm3": 1.3e+21, "conduction_bottom_at": "zone-boundary point k = (0, 1, 0)", "distance_to_the_next_conduction_band_of_its_spin_eV": 0.0, "distance_to_the_conduction_bottom_of_the_other_spin_eV": 0.51, "hole_mass_mₑ": "over 50", "hole_masses_by_direction_mₑ": {"at 8° from c": "over 50", "along b": "over 50", "at 8° from the normal to the bc plane": "over 50"}, "hole_density_of_states_mass_mₑ": 17, "effective_density_of_valence_states_at_300_K_per_cm3": 1.7e+21, "valence_top_at": "zone-boundary point k = (0, 1, 0)", "distance_to_the_next_valence_band_of_its_spin_eV": 1.52, "distance_to_the_valence_top_of_the_other_spin_eV": 1.56}, "structure": {"cell": {"a": 11.242, "b": 9.681, "c": 8.924, "beta": 126.9}, "sites": [["Tl", "2a", 0, 0, 0], ["Tl", "4b", -0.0095, 0.2955, 0.3865], ["Pa", "2a", 0.4327, 0, 0.8311], ["Br", "2a", 0.1164, 0, 0.4635], ["Br", "2a", 0.2697, 0, -0.0255], ["Br", "2a", 0.6446, 0, 0.7596], ["Br", "4b", 0.1285, 0.3182, 0.1419], ["Br", "4b", 0.3717, 0.2708, 0.6592]], "relaxed_in": "r²SCAN+rVV10", "starting_structure": "a calculated one from the Alexandria database"}, "ground_state": {"method": "r²SCAN+rVV10", "program": "dft", "energy_above_hull_meV_per_atom": 51, "magnetic_order": "ferromagnetic", "kind_of_order_is_decided_in_this_method": false}, "notes_on_the_results": {"notes": ["Holes, whose edge lies at the zone-boundary point k = (0, 1, 0): 88 mₑ at 8° from c, 340 along b and 440 at 8° from the normal to the bc plane, with a harmonic mean of 180. Their density-of-states mass, that of one band with both spins which would hold as many carriers as all their valleys do, is 16.8 mₑ. At the edge's own wavevector, the next band of its spin lies 1.71 eV lower. Among the states within 0.1 eV of the edge, that vertical distance falls to about 1.52 eV. The other spin's edge lies about 1.56 eV lower.", "The gap of these bands, 1.05 eV, is well under HSE06's, 3.10, so their edges may be other states than the real ones, or have other shapes.", "The remaining notes are on the crystal's structure and ground state.", "The ground state's moments on protactinium are the spins alone, without the orbital moments that spin–orbit coupling brings. The real moments on protactinium, and their order, may be quite different, or they may vanish.", "The magnetic order is undecided, since the lowest states are too close to rank with confidence. The spins lie 7.4 Å or more apart and hardly couple, so they would be paramagnetic at all but the lowest temperatures."], "on_the_method": {"known_error": "We have no test on magnets or on bands as narrow as its electrons' and holes', whose masses depend strongly on the functional, and whose real carriers often hop as small polarons."}}, "run_times": {"this_property": ["r²SCAN+rVV10 single point with band energies, 5 runs (11 atoms, 128 k-points, spin-polarised): from 29 s (bands at 44 k-points) to 1.8 min (bands at 275 k-points) on 16 vCPUs (Intel Xeon), summing to 6.2 min.", "BoltzTraP2, band interpolation and Boltzmann transport (11 atoms, 5 bands, 287 irreducible k-points): 6 s on 4 vCPUs (AMD EPYC).", "Together these used 1.7 vCPU-hours."]}}